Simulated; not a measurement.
{"formula": "MnPd8Al2", "space_group": "C2/m", "property": "magnetic ground state among collinear orders", "method": {"name": "r²SCAN", "program": "dft", "known_error": "On metals of V to Ni other than oxides and halides in our tests, it told rightly whether a magnet has a net moment or is an antiferromagnet in 82 of 96, made strong magnets' net moments 14% too large on average, and gave moments to 13 of 22 that have no magnetic order. Its competing phases and elements may have used any of our builds. Put on one zero, their energies agreed within 0.13 meV per atom in nine of ten, but about one magnetic run in fifty ended in another state."}, "notes": ["The moments are spins alone, and a site's is that within a sphere whose radius is about 0.4 of its atom's shortest bond.", "A label such as Pd2 counts that element's sites, in the structure's order.", "Plain r²SCAN's moments in the antiferromagnetic metals that we tested were about right where the measured ones are large, but 1 to 2 μB too high where those are about 2 μB or less. Plain r²SCAN also gives moments, small or large, to many metals that have no magnetic order."], "caution": "Some of these results are doubtful; see the notes after them.", "structure": {"cell": {"a": 13.531, "b": 4.057, "c": 6.243, "beta": 109.61}, "sites": [["Mn", "2a", 0, 0, 0], ["Pd", "4i", 0.1051, 0, 0.4675], ["Pd", "4i", 0.1777, 0, 0.9301], ["Pd", "4i", 0.3473, 0, 0.7842], ["Pd", "4i", 0.4585, 0, 0.27], ["Al", "4i", 0.2812, 0, 0.3438]], "relaxed_in": "r²SCAN", "starting_structure": "a calculated one from the Alexandria database"}, "values": {"magnetic_order": "antiferromagnetic", "kind_of_order_is_decided_in_this_method": true, "net_moment_μB_per_formula_unit": 0.0, "site_moments_μB": {"Mn": [4.15, -4.15], "Pd2": [0.04, -0.04], "Pd3": [0.03, -0.03]}, "list_of_orders": [{"order": "the ground state's order (spins opposed in none of the Mn–Mn pairs at 4.06 Å, all at 6.24 Å and all at 7.06 Å)", "energy_meV_per_magnetic_atom": -25}, {"order": "spins opposed in none of the Mn–Mn pairs at 4.06 Å, none at 6.24 Å and all at 7.06 Å", "energy_meV_per_magnetic_atom": -22}, {"order": "spins opposed in none of the Mn–Mn pairs at 4.06 Å, all at 6.24 Å and none at 7.06 Å", "energy_meV_per_magnetic_atom": -17.2}, {"order": "spins opposed in all of the Mn–Mn pairs at 4.06 Å, none at 6.24 Å and half at 7.06 Å", "energy_meV_per_magnetic_atom": -14.8}, {"order": "parallel spins", "energy_meV_per_magnetic_atom": 0}]}, "ground_state": {"method": "r²SCAN", "program": "dft", "energy_above_hull_meV_per_atom": 24}, "notes_on_the_results": {"notes": ["By their coarse meshes of k-points, the list's energies can be several meV off.", "Spins are parallel out to 4.06 Å, and opposed in all of the Mn–Mn pairs at 6.24 Å and in all at 7.06 Å.", "This is the lowest state found from six collinear starts. The list's distances and energies, per Mn, are from rougher runs with fewer k-points, on the structure relaxed from parallel spins. With the two compared states relaxed and with the full k-points, this state lies 24 meV per Mn below parallel spins. The list leaves out further states, from −13.3 up."]}}